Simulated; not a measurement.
{"series": "Wurtzites with 4 B on cation sites, in a cell of 48 formula units, as a film at 0% strain", "what_changes": "the host", "about": "These values are gathered from the members' own records, and the series may have further members that aren't given here. A pair of members is compared in the methods that have both. The methods disagree on it if two put it in opposite orders, each by more than any stated margin, and it's otherwise too close to tell if one is within that margin. Signs are counted likewise. A percentage is null where the mean size is within the margin. Agreement between methods doesn't show that they're right.", "quantities": [{"quantity": "the wurtzite phase's gap, in eV", "methods_and_checks": ["DFT, from structures that the learned potential PET-MAD proposed. Each semilocal functional has its own relaxations, and any other method is a single point on those of r²SCAN+rVV10. A film is a bulk cell, strained from its own composition's stress-free wurtzite phase. The gap counts a defect's level. The nearest checks against measurements follow. The HSE06 gap, against AlScN, AlBN, AlYN and ZnMgO films: 12% off on 13 values (mark 10%); the changes are 39% off; 7 of 8 go the right way. This missed our marks."], "members": [{"member": "AlN", "r²SCAN+rVV10": 4.94, "r²SCAN": 4.95, "PBEsol": 4.16, "LDA": 4.45, "HSE06": 5.69}, {"member": "GaN", "r²SCAN+rVV10": 2.58, "r²SCAN": 2.58, "PBEsol": 2.1, "LDA": 2.34, "HSE06": 3.49}, {"member": "Al0.75Sc0.25N", "r²SCAN+rVV10": 2.55, "r²SCAN": 2.57, "PBEsol": 2.18, "LDA": 2.15, "HSE06": 3.38}, {"member": "Al0.67Sc0.33N", "r²SCAN+rVV10": 2.78, "r²SCAN": 2.79, "PBEsol": 2.35, "LDA": 2.32, "HSE06": 3.64}], "agreement": {"margin": 0.03, "all methods": {"on_each_member's_sign": {"agree": 4, "disagree": 0}, "on_each_pair's_order": {"agree": 4, "disagree": 1, "too_close_to_tell": 1}}, "r²SCAN against r²SCAN+rVV10": {"on_each_member's_sign": {"agree": 4, "disagree": 0}, "on_each_pair's_order": {"agree": 5, "disagree": 0, "too_close_to_tell": 1}, "mean_difference": 0.01, "mean_absolute_difference_as_percent_of_the_mean_size": 0.3, "mean_absolute_difference_in_changes_between_members_as_percent_of_their_mean_size": 0.8}, "PBEsol against r²SCAN+rVV10": {"on_each_member's_sign": {"agree": 4, "disagree": 0}, "on_each_pair's_order": {"agree": 5, "disagree": 0, "too_close_to_tell": 1}, "mean_difference": -0.515, "mean_absolute_difference_as_percent_of_the_mean_size": 16.0, "mean_absolute_difference_in_changes_between_members_as_percent_of_their_mean_size": 17.4}, "LDA against r²SCAN+rVV10": {"on_each_member's_sign": {"agree": 4, "disagree": 0}, "on_each_pair's_order": {"agree": 4, "disagree": 0, "too_close_to_tell": 2}, "mean_difference": -0.398, "mean_absolute_difference_as_percent_of_the_mean_size": 12.4, "mean_absolute_difference_in_changes_between_members_as_percent_of_their_mean_size": 11.0}, "HSE06 against r²SCAN+rVV10": {"on_each_member's_sign": {"agree": 4, "disagree": 0}, "on_each_pair's_order": {"agree": 5, "disagree": 0, "too_close_to_tell": 1}, "mean_difference": 0.838, "mean_absolute_difference_as_percent_of_the_mean_size": 26.1, "mean_absolute_difference_in_changes_between_members_as_percent_of_their_mean_size": 6.9}}}, {"quantity": "the barrier to uniform reversal by the layered hexagonal structure, in meV per formula unit", "methods_and_checks": ["DFT, from structures that the learned potential PET-MAD proposed. Each semilocal functional has its own relaxations, and any other method is a single point on those of r²SCAN+rVV10. A film is a bulk cell, strained from its own composition's stress-free wurtzite phase. A barrier is its top over the starting state, so it leaves out the larger climb from any lower structure on the way. Barriers have no measured values. The nearest checks against measurements follow, for r²SCAN+rVV10. The steepest slope of a uniform reversal's energy against its polarisation, in stress-free cells, against alloy films' coercive fields: 4.0 times as large on 9 values (mark 50%). This missed our marks. In clamped AlScN it's 6 times. Films switch by nuclei and moving walls. That slope's relative changes, against those of coercive fields: the changes are 39% off; 12 of 14 go the right way. This met our marks."], "members": [{"member": "AlN", "r²SCAN+rVV10": 399.9, "r²SCAN": 400.1, "PBEsol": 373.6, "LDA": 385.6, "HSE06": 395.6}, {"member": "GaN", "r²SCAN+rVV10": 485.1, "r²SCAN": 470.6, "PBEsol": 469.1, "LDA": 497.8, "HSE06": 476.8}, {"member": "Al0.75Sc0.25N", "note": "Its own record lists a doubt. In r²SCAN the band by the layered hexagonal structure settled on another way than in r²SCAN+rVV10, so its top (214.7 meV per formula unit) isn't counted as this route's barrier.", "r²SCAN+rVV10": 206.0, "PBEsol": 172.6, "LDA": 168.7, "HSE06": 206.4}, {"member": "Al0.67Sc0.33N", "r²SCAN+rVV10": 203.1, "r²SCAN": 213.2, "PBEsol": 162.5, "LDA": 156.2, "HSE06": 204.4}], "agreement": {"margin": 2.0, "all methods": {"on_each_member's_sign": {"agree": 4, "disagree": 0}, "on_each_pair's_order": {"agree": 5, "disagree": 0, "too_close_to_tell": 1}}, "PBEsol against r²SCAN+rVV10": {"on_each_member's_sign": {"agree": 4, "disagree": 0}, "on_each_pair's_order": {"agree": 6, "disagree": 0}, "mean_difference": -29.1, "mean_absolute_difference_as_percent_of_the_mean_size": 9.0, "mean_absolute_difference_in_changes_between_members_as_percent_of_their_mean_size": 7.8}, "LDA against r²SCAN+rVV10": {"on_each_member's_sign": {"agree": 4, "disagree": 0}, "on_each_pair's_order": {"agree": 6, "disagree": 0}, "mean_difference": -21.4, "mean_absolute_difference_as_percent_of_the_mean_size": 8.6, "mean_absolute_difference_in_changes_between_members_as_percent_of_their_mean_size": 19.4}, "HSE06 against r²SCAN+rVV10": {"on_each_member's_sign": {"agree": 4, "disagree": 0}, "on_each_pair's_order": {"agree": 5, "disagree": 0, "too_close_to_tell": 1}, "mean_difference": -2.72, "mean_absolute_difference_as_percent_of_the_mean_size": 1.1, "mean_absolute_difference_in_changes_between_members_as_percent_of_their_mean_size": 3.2}, "r²SCAN against r²SCAN+rVV10": {"on_each_member's_sign": {"agree": 3, "disagree": 0}, "on_each_pair's_order": {"agree": 3, "disagree": 0}, "mean_difference": -1.4, "mean_absolute_difference_as_percent_of_the_mean_size": 2.3, "mean_absolute_difference_in_changes_between_members_as_percent_of_their_mean_size": 8.7}}}, {"quantity": "the barrier on the lowest free path found, in meV per formula unit", "methods_and_checks": ["DFT, from structures that the learned potential PET-MAD proposed. Each semilocal functional has its own relaxations, and any other method is a single point on those of r²SCAN+rVV10. A film is a bulk cell, strained from its own composition's stress-free wurtzite phase. A barrier is its top over the starting state, so it leaves out the larger climb from any lower structure on the way. On a free path the rows of atoms needn't reverse in step, so its barrier depends on the cell's size. The main method is r²SCAN+rVV10. The other methods have only the saddle that is highest in the main one. Barriers have no measured values. The nearest checks against measurements follow, for r²SCAN+rVV10. The steepest slope of a uniform reversal's energy against its polarisation, in stress-free cells, against alloy films' coercive fields: 4.0 times as large on 9 values (mark 50%). This missed our marks. In clamped AlScN it's 6 times. Films switch by nuclei and moving walls. That slope's relative changes, against those of coercive fields: the changes are 39% off; 12 of 14 go the right way. This met our marks."], "members": [{"member": "AlN", "r²SCAN+rVV10": 85.6, "r²SCAN": 81.7, "PBEsol": 84.1, "LDA": 87.8, "HSE06": 82.4}, {"member": "GaN", "r²SCAN+rVV10": 117.4, "r²SCAN": 110.2, "PBEsol": 110.6, "LDA": 119.2, "HSE06": 107.0}, {"member": "Al0.75Sc0.25N", "r²SCAN+rVV10": 55.8, "r²SCAN": 56.2, "PBEsol": 50.0, "LDA": 48.7, "HSE06": 54.0}, {"member": "Al0.67Sc0.33N", "r²SCAN+rVV10": 52.2, "r²SCAN": 49.8, "PBEsol": 49.1, "LDA": 50.8, "HSE06": 48.4}], "agreement": {"margin": 2.0, "all methods": {"on_each_member's_sign": {"agree": 4, "disagree": 0}, "on_each_pair's_order": {"agree": 5, "disagree": 1}}, "r²SCAN against r²SCAN+rVV10": {"on_each_member's_sign": {"agree": 4, "disagree": 0}, "on_each_pair's_order": {"agree": 6, "disagree": 0}, "mean_difference": -3.27, "mean_absolute_difference_as_percent_of_the_mean_size": 4.5, "mean_absolute_difference_in_changes_between_members_as_percent_of_their_mean_size": 10.8}, "PBEsol against r²SCAN+rVV10": {"on_each_member's_sign": {"agree": 4, "disagree": 0}, "on_each_pair's_order": {"agree": 5, "disagree": 0, "too_close_to_tell": 1}, "mean_difference": -4.3, "mean_absolute_difference_as_percent_of_the_mean_size": 5.5, "mean_absolute_difference_in_changes_between_members_as_percent_of_their_mean_size": 8.3}, "LDA against r²SCAN+rVV10": {"on_each_member's_sign": {"agree": 4, "disagree": 0}, "on_each_pair's_order": {"agree": 5, "disagree": 1}, "mean_difference": -1.12, "mean_absolute_difference_as_percent_of_the_mean_size": 4.0, "mean_absolute_difference_in_changes_between_members_as_percent_of_their_mean_size": 13.8}, "HSE06 against r²SCAN+rVV10": {"on_each_member's_sign": {"agree": 4, "disagree": 0}, "on_each_pair's_order": {"agree": 6, "disagree": 0}, "mean_difference": -4.8, "mean_absolute_difference_as_percent_of_the_mean_size": 6.2, "mean_absolute_difference_in_changes_between_members_as_percent_of_their_mean_size": 11.7}}}, {"quantity": "the polarisation that reverses by the layered hexagonal structure, in μC/cm²", "methods_and_checks": ["DFT, from structures that the learned potential PET-MAD proposed. Each semilocal functional has its own relaxations, and any other method is a single point on those of r²SCAN+rVV10. A film is a bulk cell, strained from its own composition's stress-free wurtzite phase. The nearest checks against measurements follow, for r²SCAN+rVV10. The polarisation, against the remanent one of AlScN, AlBN, AlYN, AlGdN, GaScN and ZnMgO films: 7% off on 15 values (mark 10%); the changes are 37% off; 6 of 6 go the right way. This met our marks."], "members": [{"member": "AlN", "r²SCAN+rVV10": 138.9, "r²SCAN": 138.6, "PBEsol": 137.7, "LDA": 139.9}, {"member": "GaN", "r²SCAN+rVV10": 138.3, "r²SCAN": 137.6, "PBEsol": 137.9, "LDA": 140.8}, {"member": "Al0.75Sc0.25N", "r²SCAN+rVV10": 122.2, "r²SCAN": 122.4, "PBEsol": 121.0, "LDA": 122.1}, {"member": "Al0.67Sc0.33N", "r²SCAN+rVV10": 98.1, "r²SCAN": 99.1, "PBEsol": 95.5, "LDA": 95.4}], "agreement": {"margin": 0.3, "all methods": {"on_each_member's_sign": {"agree": 4, "disagree": 0}, "on_each_pair's_order": {"agree": 5, "disagree": 1}}, "r²SCAN against r²SCAN+rVV10": {"on_each_member's_sign": {"agree": 4, "disagree": 0}, "on_each_pair's_order": {"agree": 6, "disagree": 0}, "mean_difference": 0.05, "mean_absolute_difference_as_percent_of_the_mean_size": 0.4, "mean_absolute_difference_in_changes_between_members_as_percent_of_their_mean_size": 4.0}, "PBEsol against r²SCAN+rVV10": {"on_each_member's_sign": {"agree": 4, "disagree": 0}, "on_each_pair's_order": {"agree": 5, "disagree": 0, "too_close_to_tell": 1}, "mean_difference": -1.35, "mean_absolute_difference_as_percent_of_the_mean_size": 1.1, "mean_absolute_difference_in_changes_between_members_as_percent_of_their_mean_size": 4.8}, "LDA against r²SCAN+rVV10": {"on_each_member's_sign": {"agree": 4, "disagree": 0}, "on_each_pair's_order": {"agree": 5, "disagree": 1}, "mean_difference": 0.175, "mean_absolute_difference_as_percent_of_the_mean_size": 1.3, "mean_absolute_difference_in_changes_between_members_as_percent_of_their_mean_size": 12.1}}}]}